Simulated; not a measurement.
{"formula": "MnB2", "space_group": "P6/mmm", "property": "sound speeds, the Debye temperature, and rough estimates of the thermal conductivity", "method": {"name": "Christoffel's equation for sound, starting from the crystal as relaxed in PBE", "program": "dft", "run_in": "PBE", "by_quantity": ["Debye temperature, longitudinal speed of sound, transverse speed of sound: PBE, from the elastic constants"], "in_general": "The elastic constants, from strained cells in the ground state's own method, give the speeds and the Debye temperature. Cahill's model gives the conductivity of a glass, and Slack's formula a rough one for the crystal, with no scattering calculated and the anharmonicity guessed from Poisson's ratio. In our test on 51 measured crystals, with r²SCAN's elastic constants, Slack's was typically off by a factor of 2.6, either way. The ground state's own program gives the stresses. Our own scripts fit the elastic constants to them, and apply the published formulas."}, "values": {"longitudinal_sound_speed_of_a_polycrystal_in_km/s": 9.11, "shear_sound_speed_of_a_polycrystal_in_km/s": 5.5, "Debye_mean_of_the_sound_speeds_in_km/s": 6.01, "highest_sound_speed_in_any_direction_in_km/s": 10.19, "lowest_sound_speed_in_any_direction_in_km/s": 4.93, "acoustic_impedance_of_a_polycrystal_in_MRayl": 50.5, "Debye_temperature_from_the_elastic_constants_in_K": 908, "least_lattice_thermal_conductivity_at_300_K_by_Cahill's_model_in_W/(m_K)": 1.83, "lattice_thermal_conductivity_at_300_K_by_Slack's_formula_in_W/(m_K)": null}, "structure": {"cell": {"a": 2.998, "c": 2.947}, "sites": [["Mn", "1a", 0, 0, 0], ["B", "2d", "1/3", "2/3", 0.5]], "relaxed_in": "PBE", "starting_structure": "a measured one from the Crystallography Open Database"}, "notes_on_the_results": {"notes": ["Sound, from the elastic constants by the DFT code's PBE: in a polycrystal 9.11 km/s lengthwise and 5.50 in shear, from a bulk modulus of 236 GPa, a shear modulus of 168 GPa and a density of 5.54 g/cm³. Its acoustic impedance is 50.5 MRayl.", "The three waves' speeds in km/s are 10.19, 6.35 and 4.93 along a; 7.74, 4.93 and 4.93 along c. Over all directions they range from 4.93 to 10.19.", "Debye temperature: 908 K, from a mean speed of 6.01 km/s, which is over the single crystal's directions and weights the slowest waves most.", "Cahill's model gives 1.83 W/(m K) at 300 K for the conductivity that its lattice would have as a glass, which is roughly the least that it could have.", "In PBE it is a metal, whose electrons carry and scatter heat, so Slack's estimate is left out."]}, "run_times": {"this_calculation": ["PBE relaxation in a fixed cell for the elastic constants, 5 runs (6 atoms, 6,348 k-points, spin-polarised): from 5 s (1 step) to 91 s (3 steps) on 16 vCPUs (AMD EPYC), summing to 3.0 min."]}}